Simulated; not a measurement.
{"film": "amorphous In–W oxide (In:W = 14:1)", "defect": "one H in an oxygen vacancy", "method": "Plane-wave PAW DFT in our DFT code, at the one k-point (¼, ¼, ¼) and at the film's own fixed lattice. r²SCAN found the structures, with the middle of a smooth cutoff at 330 eV in the searches and then at 540 eV. HSE06, DD-PBE0 and HISS are single points at those structures, at 510 eV. DD-PBE0 has 1/ε∞ = 0.24 of exact exchange, by the film's calculated ε∞, and HISS is a double range-separated hybrid. An even number of electrons was relaxed without spin, and then tested for a lower magnetic state in r²SCAN, but in the hybrids' single points only at saddles with a narrow gap, and where W has about a fifth or more of r²SCAN's highest filled level. \"HSE06, relaxed\" is no single point, but has each structure converged again in HSE06. At each charge DFT relaxed starting structures about the site, and for a full shell that stayed there a learned potential proposed more. The lowest form at the site was taken, which needn't be the lowest in the cell. Where hops were searched, it then settled, step by step, into any lower minimum that it reaches with its electrons kept, either over less than 0.2 eV or, if that minimum is no hop away, by a way no higher than its lowest hop. Values are for the settled form unless they say otherwise. No search was made for single electrons on one or two W ions, which r²SCAN may not hold. Only forms with the H on metal were searched, and a hydroxyl beside trapped electrons may lie lower, as one did by 1.1 eV in r²SCAN in a cell of amorphous SnO₂. Further electrons count as the defect's if a metal within 4.2 Å of the H has a good share of them, so their trap may be a new bond beside it. Some starts at −1 moved metals, an O or the H by 1 to 3 Å to make room for one, and how fast such a form arises is unknown. The learned potential followed up only the first round of those starts, and only where that gave a new or lower form. A formation energy has the Fermi level at the conduction edge, counts O from ½O₂ and H from ½H₂ at rest, and has Kumagai and Oba's correction for a charge's images. A level (q/q′) is the Fermi level at which those charges tie. Levels are counted from the same method's conduction edge in the perfect cell, with its atoms at rest, so a negative one is in the gap and a positive one in the band. A hop moves an O or H by over 1.5 Å to another site, or changes what an H is bonded to. It keeps any trapped electrons at every minimum and saddle on its way, and in r²SCAN has a barrier back of at least 0.15 eV. Its barrier is r²SCAN's highest saddle over the start, with no zero-point energy or correction for images. Where it has several, those within 0.1 eV of that one were tested too, and some lower ones, as where its prefactor is large. Its rate adds the waiting time over any of them that lengthens the wait by a quarter or more in some method. An untested one may still be the slowest. A rate is along that one way, and counts no time in any minimum but the start. A hop's end may fall further. A single hop may be undone, so these aren't the activation energies of diffusion. Rates are from harmonic transition-state theory with quantum modes and no thermal expansion, times Skodje and Truhlar's tunnelling factor for a parabolic barrier. A prefactor is one saddle's rate divided by exp(−barrier/kT), so it includes the zero-point energy, which the barrier leaves out. Every method's rate has r²SCAN's prefactor, in which any other mode within 15 cm⁻¹ of zero counts as 15. A site that has no such form, as one that traps nothing, has no value. A hop is a site's lowest of its sort in r²SCAN, even where the defect would sooner ionise. A site has no value where none of that sort was converged, and may have none where its search suggests a lower one, so those that have one needn't be typical. Nor has it one in a method in which the hop is shallow, with a filled level at its start or a counted saddle over the conduction edge or within 0.3 eV of it. Two sites of a cell that give the same values, as where they lead to one form, count once. Each quantity is over the sites that have it in all the methods shown, and a method that lacks over a fifth of its sites isn't shown. Sites are grouped by the metals about the vacant site, the hydroxyl's O or the hydride, and for a level about the O that was taken out.", "film's_making": "The film is modelled by 6 cubic and periodic cells of 156 atoms, with no surface and no hydrogen of their own. They're fully oxidised (In at +3, W at +6), so no cation dopes them, and they have no carriers. A learned potential cooled each from a melt, at 30 K/ps from 1,900 to 700 K, at no pressure. Its cations began mixed at random, and cells so small can't show whether they would separate. 1 more of this film's cells was dropped for beginning to crystallise. r²SCAN relaxed the cells to zero pressure, though a cube keeps a shear stress, mostly of 1 to 2 GPa, and aged them: it put a vacancy (neutral, and +2) or a proton at each O, or a hydride beside each metal atom, relaxed, undid that and relaxed again, and kept forms that were over 0.04 eV lower with no O–O or metal–metal bond. A wider search can still find lower ones. A sputtered or ALD film isn't made so, and its structure may differ.", "known_errors": {"levels": "A random sample of defects was repeated, across some tens of amorphous oxides of In or Sn with various other cations. At the same structures, 34 r²SCAN levels differed in VASP by 0.03 eV, and 70 formation energies by 0.05 (root mean squares; 2 and 4% of the gap). From each method's conduction edge, 136 levels lay on average 0.53 eV higher in r²SCAN than in the RPA with G₀W₀'s edge, and 0.38 higher in HSE06 (20 and 14% of G₀W₀'s gap). DD-PBE0's and HISS's differed from the RPA's by 2 and 4% of it (root mean squares), though their gaps are 19 and 23% wider. None of those was a one-electron level, or that of a hydroxyl's own search. The following tests are of the same methods in amorphous In–Ga–Zn oxides, and not in this film. At 34 sites r²SCAN's search was repeated with twice the effort and another seed. Of their 60 forms, 49 kept their energy within 0.05 eV. Seven came out lower, by up to 0.4 eV (about 30% of r²SCAN's gap), and four higher, by up to 0.75. Forms in five compositions were relaxed again in cells eight times as large, in r²SCAN at the lower cutoff and with no new search. Some bare vacancies then gave their electrons to the band, and fell by 0.4 to 1.5 eV (30% of r²SCAN's gap or more), so the small cell can hold forms that a film wouldn't. They were all three neutral ones whose filled level lay within 0.3 eV of the conduction edge, three of 13 from there to 0.7, and seven of nine at +1 within 0.6, but none of 13 deeper forms. With electrons kept at the defect, 39 levels moved by 0.05 eV (root mean square; 4% of that gap), and 81 formation energies by 0.06, but 20 others, in which more than five atoms move over 0.5 Å, by 0.18 (15%). Those tests were made before starts that rearrange the film were added at −1. With about twice the starts, that form's energy then stayed within 0.05 eV at 11 of 16 sites, fell at two, by up to 0.7 eV (about half of r²SCAN's gap), and rose at three, by up to 0.5. In cells eight times as large, 20 forms with two electrons trapped beside one H were relaxed again too. Five of the nine whose filled level lay over r²SCAN's conduction edge or within 0.3 eV of it gave them to the band, but none of 11 deeper ones. With their electrons kept, their levels moved by 0.05 eV (root mean square; 3% of r²SCAN's gap).", "hops": "A random sample of defects was repeated, across some tens of amorphous oxides of In or Sn with various other cations. At the same structures, 55 r²SCAN barriers differed in VASP by 0.04 eV (root mean square; 5% of their mean). Against the RPA at the same structures, 227 barriers differed by 14% of their mean in r²SCAN, 8% in HSE06, 7% in DD-PBE0 and 18% in HISS (root mean squares). On average r²SCAN's were 7% lower, and HISS's 7% higher. The following tests are of the same methods in amorphous In–Ga–Zn oxides, and not in this film. At 34 sites r²SCAN's search was repeated with twice the effort and another seed. Of their 50 lowest barriers, 37 stayed within 0.05 eV. The rest moved by a median of 24%, and three several-fold, mostly as the defect began in another form. At the full cutoff and with opposite finite differences, 12 hops' r²SCAN prefactors moved by 0.08 of a decade (root mean square; 20%), but the harmonic approximation itself wasn't tested. Converged again in cells eight times as large, in r²SCAN at the lower cutoff, 61 barriers moved by 0.10 eV (root mean square; 12% of their mean), and most where the defect rearranges the film widely. Nine more had saddles whose filled level lay over r²SCAN's conduction edge or within 0.3 eV of it, and at least four of those ionised. Even with their electrons kept at the defect, the nine fell by 25% on average (17% in HSE06 at those structures), and two by over 75%."}, "lab_check": {"levels": "Nothing that this method gives for defects in this film has been checked against measurements. Against six measured amorphous oxides with Sn or Mg, HSE06's gaps were on average 31% too narrow, and HISS's and DD-PBE0's 12 and 15% off (root mean squares). What follows is of the same method in oxides of In, Ga and Zn alone. We found no measured thermodynamic level or formation energy of this defect in an amorphous film, so those and their trends with composition are unchecked. In crystalline ZnO, r²SCAN makes H on an O site a shallow donor, as is observed. Five of hydrogen's harmonic wavenumbers in crystalline ZnO and In₂O₃ were 5.3% from measured ones in r²SCAN (root mean square, with the stretches' anharmonicity taken out), which just misses our bar of 5%. This defect's two were 8% low and 5% high. HSE06's gap of amorphous InGaZnO₄ is 21% under measured ones, and DD-PBE0's and HISS's are 8 to 9% over.", "hops": "Nothing that this method gives for defects in this film has been checked against measurements. Against six measured amorphous oxides with Sn or Mg, HSE06's gaps were on average 31% too narrow, and HISS's and DD-PBE0's 12 and 15% off (root mean squares). What follows is of the same method in oxides of In, Ga and Zn alone. We found no measured barrier or rate that is known to be this defect's, so these values are unchecked. Models of films' anneals and transistors' drift that were built on like calculations have missed their tests against measurements."}, "density_g/cm³": 7.04, "sites": "12 in 6 cells, each chosen at random, apart from its cell's others", "of_which_are_in_a_lower_form_of_their_cell,_to_which_the_defect_led,_and_needn't_be_typical": 1, "mean_gap_eV": {"r²SCAN": 1.23, "HSE06": 2.19, "DD-PBE0": 2.79, "HISS": 3.13, "HSE06, relaxed": 2.27}, "sites_that_trap_no_further_electrons_in_r²SCAN,_which_alone_searched_them": 0, "other_sites_by_their_stable_charge_at_the_conduction_edge,_before_any_hop": {"r²SCAN": {"+1": 12}, "HSE06": {"+1": 12}, "DD-PBE0": {"+1": 12}, "HISS": {"+1": 12}, "HSE06, relaxed": {"+1": 11}}, "sites_whose_lowest_way_out_found_in_r²SCAN_is_to_ionise,_by_charge": {"+1": 7}, "the level (+1/−1) from the conduction edge, in eV": {"sites": 11, "mean": {"r²SCAN": 1.28, "HSE06": 1.1, "DD-PBE0": 0.83, "HISS": 0.79, "HSE06, relaxed": 1.05}, "standard_deviation": {"r²SCAN": 0.33, "HSE06": 0.33, "DD-PBE0": 0.33, "HISS": 0.35, "HSE06, relaxed": 0.33}, "least": {"r²SCAN": 0.83, "HSE06": 0.63, "DD-PBE0": 0.35, "HISS": 0.26, "HSE06, relaxed": 0.57}, "most": {"r²SCAN": 1.77, "HSE06": 1.61, "DD-PBE0": 1.34, "HISS": 1.37, "HSE06, relaxed": 1.55}, "note": "At 1 of the film's sites the form at charge −1 lies over 1 eV above another trap that its search found, and such sites raise the mean. At 7 of those 11 sites it rests on a form that is shallow in r²SCAN, with a filled level over the conduction edge or within 0.3 eV of it, and half or more of such forms ionised in a larger cell of an In–Ga–Zn oxide."}, "the level (+1/−1) from the conduction edge once each charge has made the most downhill of its lowest few hops, if any, in eV": {"sites": 10, "mean": {"r²SCAN": 1.37, "HSE06": 1.22, "DD-PBE0": 0.95, "HISS": 0.9, "HSE06, relaxed": 1.18}, "standard_deviation": {"r²SCAN": 0.3, "HSE06": 0.28, "DD-PBE0": 0.28, "HISS": 0.34, "HSE06, relaxed": 0.28}, "least": {"r²SCAN": 0.91, "HSE06": 0.77, "DD-PBE0": 0.5, "HISS": 0.32, "HSE06, relaxed": 0.71}, "most": {"r²SCAN": 1.77, "HSE06": 1.61, "DD-PBE0": 1.34, "HISS": 1.37, "HSE06, relaxed": 1.55}, "note": "At 1 of the film's sites the form at charge −1 lies over 1 eV above another trap that its search found, and such sites raise the mean. At 7 of those 10 sites it rests on a form that is shallow in r²SCAN, with a filled level over the conduction edge or within 0.3 eV of it, and half or more of such forms ionised in a larger cell of an In–Ga–Zn oxide."}, "the formation energy at charge +1, in eV": {"sites": 11, "mean": {"r²SCAN": 2.72, "HSE06": 2.63, "DD-PBE0": 2.91, "HISS": 3.25, "HSE06, relaxed": 2.68}, "standard_deviation": {"r²SCAN": 0.34, "HSE06": 0.37, "DD-PBE0": 0.37, "HISS": 0.42, "HSE06, relaxed": 0.37}, "least": {"r²SCAN": 1.98, "HSE06": 1.88, "DD-PBE0": 2.17, "HISS": 2.44, "HSE06, relaxed": 1.92}, "most": {"r²SCAN": 3.11, "HSE06": 3.1, "DD-PBE0": 3.38, "HISS": 3.8, "HSE06, relaxed": 3.14}}, "the formation energy at charge −1, in eV": {"sites": 12, "mean": {"r²SCAN": 5.21, "HSE06": 4.77, "DD-PBE0": 4.51, "HISS": 4.75, "HSE06, relaxed": 4.71}, "standard_deviation": {"r²SCAN": 0.76, "HSE06": 0.78, "DD-PBE0": 0.78, "HISS": 0.87, "HSE06, relaxed": 0.77}, "least": {"r²SCAN": 4.44, "HSE06": 3.99, "DD-PBE0": 3.73, "HISS": 3.87, "HSE06, relaxed": 3.95}, "most": {"r²SCAN": 6.49, "HSE06": 6.16, "DD-PBE0": 5.9, "HISS": 6.28, "HSE06, relaxed": 6.05}, "note": "At 1 of the film's sites the form at charge −1 lies over 1 eV above another trap that its search found, and such sites raise the mean. At 8 of those 12 sites it rests on a form that is shallow in r²SCAN, with a filled level over the conduction edge or within 0.3 eV of it, and half or more of such forms ionised in a larger cell of an In–Ga–Zn oxide."}, "the trapped electrons' Kohn–Sham level, where it's the highest filled one, at charge −1, from the conduction edge, in eV": {"sites": 12, "mean": {"r²SCAN": -0.12, "HSE06": -0.61, "DD-PBE0": -1.2, "HISS": -1.12, "HSE06, relaxed": -0.75}, "standard_deviation": {"r²SCAN": 0.31, "HSE06": 0.37, "DD-PBE0": 0.38, "HISS": 0.43, "HSE06, relaxed": 0.31}, "least": {"r²SCAN": -0.55, "HSE06": -1.08, "DD-PBE0": -1.67, "HISS": -1.6, "HSE06, relaxed": -1.04}, "most": {"r²SCAN": 0.39, "HSE06": 0.03, "DD-PBE0": -0.55, "HISS": -0.38, "HSE06, relaxed": -0.22}, "note": "It leaves out any site whose level is buried in the valence band in one of these methods, and so may be too shallow. At 8 of those 12 sites it rests on a form that is shallow in r²SCAN, with a filled level over the conduction edge or within 0.3 eV of it, and half or more of such forms ionised in a larger cell of an In–Ga–Zn oxide."}, "the energy of filling the same site's vacancy from H₂, from charge 0 to +1, for each H and with electrons at the conduction edge, in eV": {"sites": 4, "mean": {"r²SCAN": -0.97, "HSE06": -0.74, "DD-PBE0": -0.48, "HISS": -0.56, "HSE06, relaxed": -0.71}, "standard_deviation": {"r²SCAN": 0.5, "HSE06": 0.45, "DD-PBE0": 0.45, "HISS": 0.4, "HSE06, relaxed": 0.49}, "least": {"r²SCAN": -1.71, "HSE06": -1.42, "DD-PBE0": -1.15, "HISS": -1.11, "HSE06, relaxed": -1.44}, "most": {"r²SCAN": -0.61, "HSE06": -0.43, "DD-PBE0": -0.17, "HISS": -0.24, "HSE06, relaxed": -0.36}}, "the energy of filling the same site's vacancy from H₂, from charge +2 to +1, for each H and with electrons at the conduction edge, in eV": {"sites": 6, "mean": {"r²SCAN": 0.42, "HSE06": 0.33, "DD-PBE0": 0.05, "HISS": -0.1, "HSE06, relaxed": 0.29}, "standard_deviation": {"r²SCAN": 0.2, "HSE06": 0.22, "DD-PBE0": 0.22, "HISS": 0.24, "HSE06, relaxed": 0.21}, "least": {"r²SCAN": 0.1, "HSE06": -0.03, "DD-PBE0": -0.31, "HISS": -0.5, "HSE06, relaxed": -0.08}, "most": {"r²SCAN": 0.65, "HSE06": 0.56, "DD-PBE0": 0.27, "HISS": 0.17, "HSE06, relaxed": 0.51}}, "the barrier of the lowest hop found at charge +1 (the O about the H rearrange), in eV": {"sites": 4, "mean": {"r²SCAN": 0.41, "HSE06": 0.49, "DD-PBE0": 0.48, "HISS": 0.59}, "standard_deviation": {"r²SCAN": 0.15, "HSE06": 0.17, "DD-PBE0": 0.16, "HISS": 0.2}, "least": {"r²SCAN": 0.25, "HSE06": 0.33, "DD-PBE0": 0.33, "HISS": 0.4}, "most": {"r²SCAN": 0.58, "HSE06": 0.67, "DD-PBE0": 0.66, "HISS": 0.77}, "note": "In r²SCAN the defect would probably ionise first at 1 of them."}, "log10 of the rate per second of the lowest hop found at charge +1 (the O about the H rearrange), at 100 °C": {"sites": 4, "mean": {"r²SCAN": 7.7, "HSE06": 6.7, "DD-PBE0": 6.8, "HISS": 5.4}, "standard_deviation": {"r²SCAN": 1.6, "HSE06": 1.9, "DD-PBE0": 1.9, "HISS": 2.3}}, "log10 of the rate per second of the lowest hop found at charge +1 (the O about the H rearrange), at 250 °C": {"sites": 4, "mean": {"r²SCAN": 9.3, "HSE06": 8.5, "DD-PBE0": 8.6, "HISS": 7.6}, "standard_deviation": {"r²SCAN": 1.1, "HSE06": 1.3, "DD-PBE0": 1.3, "HISS": 1.6}}, "log10 of the rate per second of the lowest hop found at charge +1 (the O about the H rearrange), at 400 °C": {"sites": 4, "mean": {"r²SCAN": 10.1, "HSE06": 9.6, "DD-PBE0": 9.6, "HISS": 8.8}, "standard_deviation": {"r²SCAN": 0.8, "HSE06": 1.0, "DD-PBE0": 1.0, "HISS": 1.2}}, "the barrier of the lowest hop found at charge +1 (from H on metal to a hydroxyl), in eV": {"sites": 6, "mean": {"r²SCAN": 1.35, "HSE06": 1.37, "DD-PBE0": 1.37, "HISS": 1.58, "HSE06, relaxed": 1.36}, "standard_deviation": {"r²SCAN": 0.16, "HSE06": 0.14, "DD-PBE0": 0.15, "HISS": 0.15, "HSE06, relaxed": 0.15}, "least": {"r²SCAN": 1.16, "HSE06": 1.23, "DD-PBE0": 1.23, "HISS": 1.41, "HSE06, relaxed": 1.22}, "most": {"r²SCAN": 1.62, "HSE06": 1.64, "DD-PBE0": 1.64, "HISS": 1.84, "HSE06, relaxed": 1.63}, "note": "In r²SCAN the defect would probably ionise first at 4 of them."}, "log10 of the rate per second of the lowest hop found at charge +1 (from H on metal to a hydroxyl), at 100 °C": {"sites": 6, "mean": {"r²SCAN": -3.7, "HSE06": -3.9, "DD-PBE0": -4.0, "HISS": -6.8, "HSE06, relaxed": -3.8}, "standard_deviation": {"r²SCAN": 2.7, "HSE06": 2.2, "DD-PBE0": 2.3, "HISS": 1.6, "HSE06, relaxed": 2.6}}, "log10 of the rate per second of the lowest hop found at charge +1 (from H on metal to a hydroxyl), at 250 °C": {"sites": 6, "mean": {"r²SCAN": 1.1, "HSE06": 0.9, "DD-PBE0": 0.8, "HISS": -1.1, "HSE06, relaxed": 1.0}, "standard_deviation": {"r²SCAN": 2.0, "HSE06": 1.7, "DD-PBE0": 1.8, "HISS": 1.2, "HSE06, relaxed": 2.0}}, "log10 of the rate per second of the lowest hop found at charge +1 (from H on metal to a hydroxyl), at 400 °C": {"sites": 6, "mean": {"r²SCAN": 3.8, "HSE06": 3.7, "DD-PBE0": 3.6, "HISS": 2.1, "HSE06, relaxed": 3.8}, "standard_deviation": {"r²SCAN": 1.7, "HSE06": 1.5, "DD-PBE0": 1.5, "HISS": 1.0, "HSE06, relaxed": 1.7}}}